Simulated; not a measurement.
{"formula": "RbSrSbCl6", "space_group": "P312", "property": "refractive index and optical absorption", "method": {"name": "r²SCAN with spin–orbit coupling, by independent particles, with the shift that would give HSE06's gap without the coupling, and without excitons, local fields or phonons", "program": "dft", "known_error": "In our tests it missed 15 measured gaps of compounds of Tl, Pb or Bi by 0.4 eV on average, mostly too low, and eight refractive indices were 4% too high."}, "notes": ["Each transition is smeared by 0.1 eV, which limits how well an onset is placed.", "The onsets rest on HSE06's gap, which is too narrow in such halides, and leave out excitons, which lower a real edge and so take back part of that error. In our tests on five, that gap lay from 1.5 eV under the measured edge of absorption to 0.3 above it.", "The remaining notes are on the crystal's structure and ground state.", "The gap of a halide in r²SCAN+rVV10 is typically 25 to 35% too narrow, by our tests.", "With spin–orbit coupling a gap in r²SCAN+rVV10 is usually too narrow, so it needn't be nearer the real one than the gap without."], "structure": {"cell": {"a": 7.294, "c": 6.647}, "sites": [["Rb", "1a", 0, 0, 0], ["Sr", "1d", "1/3", "2/3", 0.5], ["Sb", "1f", "2/3", "1/3", 0.5], ["Cl", "6l", 0.382, 0.0225, 0.7311]], "relaxed_in": "r²SCAN+rVV10", "starting_structure": "a calculated one from the Alexandria database"}, "values": {"refractive_index_at_long_wavelengths": 1.79, "electronic_permittivity": 3.2, "refractive_index_at_589_nm": 1.85, "refractive_index_at_589_nm_by_polarisation": {"across c": 1.86, "along c": 1.83}, "birefringence_at_long_wavelengths": 0.022, "birefringence_at_589_nm": 0.026, "abbe_number": 18, "onset_of_direct_absorption_at_1_per_μm_eV": 4.09, "onset_above_band_gap_eV": 0.02, "onset_of_direct_absorption_at_10_per_μm_eV": 4.18, "direct_absorption_at_589_nm_per_μm": 0, "efficiency_of_an_ideal_solar_cell_0.5_μm_thick_by_direct_absorption_percent": 0.0}, "ground_state": {"method": "r²SCAN+rVV10", "program": "dft", "energy_above_hull_meV_per_atom": 70, "magnetic_order": "none"}, "notes_on_the_results": {"notes": ["Every transition is moved up by 0.55 eV, which without the coupling would make the least direct gap 4.39 eV, as in HSE06. The coupling narrows r²SCAN's least direct gap by 0.31 eV, to 3.54 eV, which the shift makes 4.09 eV. It narrows r²SCAN's band gap by 0.30 eV, and the same change turns the 4.37 eV in HSE06 into 4.06 eV.", "Up to 11 eV, the mean ε₂, smoothed by 0.1 eV, has 5 peaks, of which the lowest in energy and the most prominent are 3.3 at 4.4 eV, 5.0 at 5.0 eV, 4.7 at 6.5 eV and 5.8 at 7.1 eV.", "Without the coupling, by the same functional and shift, absorption would reach 1 per μm at 4.39 eV, which is 0.02 eV above its band gap of 4.37 eV; the index at 589 nm would be 1.84; the Abbe number would be 18.5; a film's efficiency would be 0.0%."]}, "run_times": {"this_property": ["r²SCAN single point, 2 runs (9 atoms): 6 s (4×4×4 k-mesh) and 14 s (150 k-points) on 4 vCPUs.", "r²SCAN single point with band energies, 3 runs (9 atoms, 4×4×4 k-mesh): from 7 s (bands at 6 k-points) to 21 s (bands at 49 k-points) on 4 vCPUs, summing to 41 s.", "HSE06 single point with band energies (9 atoms, 3×3×3 k-mesh, bands at 6 k-points): 26 s on 16 vCPUs (Intel Xeon).", "r²SCAN+SOC single point with band energies (9 atoms, 4×4×4 k-mesh, with a search for the band edges over many further k-points): 16 s on 16 vCPUs (Intel Xeon).", "r²SCAN+SOC single point with independent-particle optics (9 atoms, 80 k-points, 5,120-point k-mesh for the optics, 192 bands): 21 min on 16 vCPUs (Intel Xeon).", "r²SCAN single point with independent-particle optics (9 atoms, 80 k-points, 5,120-point k-mesh for the optics, 96 bands): 54 s on 16 vCPUs (AMD EPYC).", "r²SCAN single point with independent-particle optics (9 atoms, 80 k-points, 96 bands, k·p interpolation between the k-points): 36 s on 4 vCPUs (Intel Xeon).", "Together these used 6.1 vCPU-hours."]}}